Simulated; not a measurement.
{"formula": "Sr2Si5N8", "space_group": "Pmn2_1", "property": "shifts of the vibrations at Γ with pressure", "method": {"name": "harmonic modes at Γ, from force constants by perturbation theory in r²SCAN, in cells with 2% less and more volume, with the shape and atoms relaxed", "program": "The DFT code, with our own scripts for the modes and their slopes", "known_error": "In our tests on 14 insulators without moments, half of 62 measured slopes, all under 10 cm⁻¹ per GPa, were met within 0.4, and nine in ten within 1.1."}, "notes": ["A Grüneisen parameter is −d ln ν/d ln V, and a slope is that times the frequency over the bulk modulus, both at zero pressure and 0 K.", "In our tests, two codes' Grüneisen parameters differed by up to 0.15 for lines above 170 cm⁻¹, and mostly by up to 0.4 for those from 90 to 150, and none under 90 was compared. For a line near 90 cm⁻¹ that pressure softens fast, they were −5.9 and −4.4.", "Polar modes are taken at their transverse frequencies.", "The remaining notes are on the crystal's structure and ground state.", "The gap in r²SCAN is typically 20 to 30% too narrow, by our tests."], "structure": {"cell": {"a": 5.707, "b": 6.834, "c": 9.331}, "sites": [["Sr", "2a", 0, 0.117, 0], ["Sr", "2a", 0, 0.1285, 0.3682], ["Si", "2a", 0, 0.5801, 0.9071], ["Si", "2a", 0, 0.5982, 0.4663], ["Si", "2a", 0, 0.9453, 0.6907], ["Si", "4b", 0.2482, 0.6672, 0.1854], ["N", "2a", 0, 0.414, 0.5951], ["N", "2a", 0, 0.5746, 0.0965], ["N", "2a", 0, 0.8093, 0.8462], ["N", "2a", 0, 0.8255, 0.5299], ["N", "4b", 0.2473, 0.0872, 0.6964], ["N", "4b", 0.2494, 0.5559, 0.3573]], "relaxed_in": "r²SCAN", "starting_structure": "a calculated one from the Materials Project"}, "values": {"highest_mode_slope_cm-1_per_GPa": 5.8, "highest_mode_gruneisen_parameter": 0.84, "least_gruneisen_parameter_of_modes_from_50_cm-1": -0.17, "modes": [{"frequency_cm-1": 50, "symmetry": "A2", "allowed_in": "Raman", "gruneisen_parameter": 3.3, "slope_cm-1_per_GPa": 1.0, "kinetic_energy_and_motion": "Sr 57%, N 40%"}, {"frequency_cm-1": 86, "symmetry": "B2", "allowed_in": "Raman and infrared", "gruneisen_parameter": 2.2, "slope_cm-1_per_GPa": 1.1, "kinetic_energy_and_motion": "Sr 95%"}, {"frequency_cm-1": 92, "symmetry": "A1", "allowed_in": "Raman and infrared", "gruneisen_parameter": 0.1, "slope_cm-1_per_GPa": 0.0, "kinetic_energy_and_motion": "Sr 82%"}, {"frequency_cm-1": 103, "symmetry": "A2", "allowed_in": "Raman", "gruneisen_parameter": -0.1, "slope_cm-1_per_GPa": -0.1, "kinetic_energy_and_motion": "Sr 58%, N 36%"}, {"frequency_cm-1": 103, "symmetry": "B1", "allowed_in": "Raman and infrared", "gruneisen_parameter": 2.6, "slope_cm-1_per_GPa": 1.6, "kinetic_energy_and_motion": "Sr 44%, N 38%, Si 18%"}, {"frequency_cm-1": 116, "symmetry": "B1", "allowed_in": "Raman and infrared", "gruneisen_parameter": 0.7, "slope_cm-1_per_GPa": 0.5, "kinetic_energy_and_motion": "N 62%, Sr 28%"}, {"frequency_cm-1": 120, "symmetry": "A1", "allowed_in": "Raman and infrared", "gruneisen_parameter": 3.0, "slope_cm-1_per_GPa": 2.2, "kinetic_energy_and_motion": "Sr 82%"}, {"frequency_cm-1": 122, "symmetry": "B2", "allowed_in": "Raman and infrared", "gruneisen_parameter": 1.3, "slope_cm-1_per_GPa": 0.9, "kinetic_energy_and_motion": "Sr 95%"}, {"frequency_cm-1": 133, "symmetry": "A2", "allowed_in": "Raman", "gruneisen_parameter": 0.5, "slope_cm-1_per_GPa": 0.4, "kinetic_energy_and_motion": "Sr 73%, N 22%"}, {"frequency_cm-1": 136, "symmetry": "B1", "allowed_in": "Raman and infrared", "gruneisen_parameter": 1.9, "slope_cm-1_per_GPa": 1.6, "kinetic_energy_and_motion": "Sr 82%"}, {"frequency_cm-1": 143, "symmetry": "A1", "allowed_in": "Raman and infrared", "gruneisen_parameter": 2.2, "slope_cm-1_per_GPa": 1.9, "kinetic_energy_and_motion": "Sr 84%"}, {"frequency_cm-1": 153, "symmetry": "A1", "allowed_in": "Raman and infrared", "gruneisen_parameter": 1.0, "slope_cm-1_per_GPa": 0.9, "kinetic_energy_and_motion": "Sr 93%"}, {"frequency_cm-1": 155, "symmetry": "B2", "allowed_in": "Raman and infrared", "gruneisen_parameter": 0.7, "slope_cm-1_per_GPa": 0.6, "kinetic_energy_and_motion": "Sr 80%"}, {"frequency_cm-1": 169, "symmetry": "B2", "allowed_in": "Raman and infrared", "gruneisen_parameter": 2.1, "slope_cm-1_per_GPa": 2.1, "kinetic_energy_and_motion": "Sr 71%"}, {"frequency_cm-1": 193, "symmetry": "B1", "allowed_in": "Raman and infrared", "gruneisen_parameter": -0.17, "slope_cm-1_per_GPa": -0.2, "kinetic_energy_and_motion": "N 78%, Si 20%"}, {"frequency_cm-1": 195, "symmetry": "A2", "allowed_in": "Raman", "gruneisen_parameter": 1.19, "slope_cm-1_per_GPa": 1.4, "kinetic_energy_and_motion": "N 57%, Si 35%"}, {"frequency_cm-1": 210, "symmetry": "A1", "allowed_in": "Raman and infrared", "gruneisen_parameter": 0.39, "slope_cm-1_per_GPa": 0.5, "kinetic_energy_and_motion": "Si 47%, N 47%"}, {"frequency_cm-1": 228, "symmetry": "B2", "allowed_in": "Raman and infrared", "gruneisen_parameter": 0.25, "slope_cm-1_per_GPa": 0.3, "kinetic_energy_and_motion": "N 63%, Si 30%"}, {"frequency_cm-1": 236, "symmetry": "A2", "allowed_in": "Raman", "gruneisen_parameter": 0.49, "slope_cm-1_per_GPa": 0.7, "kinetic_energy_and_motion": "N 51%, Si 48%"}, {"frequency_cm-1": 272, "symmetry": "A1", "allowed_in": "Raman and infrared", "gruneisen_parameter": 0.44, "slope_cm-1_per_GPa": 0.7, "kinetic_energy_and_motion": "N 71%, Si 24%"}, {"frequency_cm-1": 273, "symmetry": "A2", "allowed_in": "Raman", "gruneisen_parameter": 0.26, "slope_cm-1_per_GPa": 0.4, "kinetic_energy_and_motion": "Si 52%, N 47%"}, {"frequency_cm-1": 287, "symmetry": "A1", "allowed_in": "Raman and infrared", "gruneisen_parameter": 0.09, "slope_cm-1_per_GPa": 0.1, "kinetic_energy_and_motion": "Si 55%, N 44%"}, {"frequency_cm-1": 288, "symmetry": "B1", "allowed_in": "Raman and infrared", "gruneisen_parameter": 0.5, "slope_cm-1_per_GPa": 0.8, "kinetic_energy_and_motion": "N 60%, Si 39%"}, {"frequency_cm-1": 310, "symmetry": "B2", "allowed_in": "Raman and infrared", "gruneisen_parameter": 0.98, "slope_cm-1_per_GPa": 1.8, "kinetic_energy_and_motion": "N 72%, Si 24%"}, {"frequency_cm-1": 323, "symmetry": "A2", "allowed_in": "Raman", "gruneisen_parameter": 1.01, "slope_cm-1_per_GPa": 1.9, "kinetic_energy_and_motion": "N 89%"}, {"frequency_cm-1": 336, "symmetry": "A1", "allowed_in": "Raman and infrared", "gruneisen_parameter": 0.22, "slope_cm-1_per_GPa": 0.5, "kinetic_energy_and_motion": "Si 53%, N 46%"}, {"frequency_cm-1": 338, "symmetry": "B1", "allowed_in": "Raman and infrared", "gruneisen_parameter": 0.21, "slope_cm-1_per_GPa": 0.4, "kinetic_energy_and_motion": "Si 68%, N 32%"}, {"frequency_cm-1": 350, "symmetry": "B1", "allowed_in": "Raman and infrared", "gruneisen_parameter": 0.41, "slope_cm-1_per_GPa": 0.8, "kinetic_energy_and_motion": "N 59%, Si 40%"}, {"frequency_cm-1": 353, "symmetry": "A2", "allowed_in": "Raman", "gruneisen_parameter": 0.2, "slope_cm-1_per_GPa": 0.4, "kinetic_energy_and_motion": "Si 54%, N 45%"}, {"frequency_cm-1": 358, "symmetry": "A1", "allowed_in": "Raman and infrared", "gruneisen_parameter": 0.53, "slope_cm-1_per_GPa": 1.1, "kinetic_energy_and_motion": "N 65%, Si 34%"}, {"frequency_cm-1": 364, "symmetry": "B2", "allowed_in": "Raman and infrared", "gruneisen_parameter": 0.6, "slope_cm-1_per_GPa": 1.3, "kinetic_energy_and_motion": "N 55%, Si 44%"}, {"frequency_cm-1": 371, "symmetry": "B2", "allowed_in": "Raman and infrared", "gruneisen_parameter": 0.36, "slope_cm-1_per_GPa": 0.8, "kinetic_energy_and_motion": "N 67%, Si 32%"}, {"frequency_cm-1": 382, "symmetry": "B1", "allowed_in": "Raman and infrared", "gruneisen_parameter": 0.22, "slope_cm-1_per_GPa": 0.5, "kinetic_energy_and_motion": "N 60%, Si 40%"}, {"frequency_cm-1": 389, "symmetry": "B2", "allowed_in": "Raman and infrared", "gruneisen_parameter": 0.65, "slope_cm-1_per_GPa": 1.5, "kinetic_energy_and_motion": "N 51%, Si 48%"}, {"frequency_cm-1": 389, "symmetry": "B1", "allowed_in": "Raman and infrared", "gruneisen_parameter": 0.43, "slope_cm-1_per_GPa": 1.0, "kinetic_energy_and_motion": "N 62%, Si 37%"}, {"frequency_cm-1": 396, "symmetry": "A2", "allowed_in": "Raman", "gruneisen_parameter": 0.48, "slope_cm-1_per_GPa": 1.1, "kinetic_energy_and_motion": "N 51%, Si 47%"}, {"frequency_cm-1": 405, "symmetry": "A1", "allowed_in": "Raman and infrared", "gruneisen_parameter": 0.45, "slope_cm-1_per_GPa": 1.1, "kinetic_energy_and_motion": "N 54%, Si 45%"}, {"frequency_cm-1": 414, "symmetry": "A1", "allowed_in": "Raman and infrared", "gruneisen_parameter": 0.29, "slope_cm-1_per_GPa": 0.7, "kinetic_energy_and_motion": "N 77%, Si 23%"}, {"frequency_cm-1": 424, "symmetry": "A2", "allowed_in": "Raman", "gruneisen_parameter": 0.36, "slope_cm-1_per_GPa": 0.9, "kinetic_energy_and_motion": "N 59%, Si 41%"}, {"frequency_cm-1": 425, "symmetry": "B2", "allowed_in": "Raman and infrared", "gruneisen_parameter": 0.31, "slope_cm-1_per_GPa": 0.8, "kinetic_energy_and_motion": "Si 52%, N 48%"}, {"frequency_cm-1": 452, "symmetry": "B2", "allowed_in": "Raman and infrared", "gruneisen_parameter": 0.32, "slope_cm-1_per_GPa": 0.9, "kinetic_energy_and_motion": "Si 76%, N 24%"}, {"frequency_cm-1": 461, "symmetry": "A2", "allowed_in": "Raman", "gruneisen_parameter": 0.3, "slope_cm-1_per_GPa": 0.8, "kinetic_energy_and_motion": "Si 58%, N 42%"}, {"frequency_cm-1": 471, "symmetry": "B1", "allowed_in": "Raman and infrared", "gruneisen_parameter": 0.29, "slope_cm-1_per_GPa": 0.8, "kinetic_energy_and_motion": "N 61%, Si 38%"}, {"frequency_cm-1": 474, "symmetry": "B2", "allowed_in": "Raman and infrared", "gruneisen_parameter": 0.51, "slope_cm-1_per_GPa": 1.4, "kinetic_energy_and_motion": "N 60%, Si 39%"}, {"frequency_cm-1": 487, "symmetry": "B2", "allowed_in": "Raman and infrared", "gruneisen_parameter": 0.51, "slope_cm-1_per_GPa": 1.5, "kinetic_energy_and_motion": "N 64%, Si 36%"}, {"frequency_cm-1": 496, "symmetry": "A1", "allowed_in": "Raman and infrared", "gruneisen_parameter": 0.55, "slope_cm-1_per_GPa": 1.6, "kinetic_energy_and_motion": "N 83%, Si 16%"}, {"frequency_cm-1": 510, "symmetry": "A1", "allowed_in": "Raman and infrared", "gruneisen_parameter": 0.44, "slope_cm-1_per_GPa": 1.3, "kinetic_energy_and_motion": "N 70%, Si 30%"}, {"frequency_cm-1": 550, "symmetry": "B2", "allowed_in": "Raman and infrared", "gruneisen_parameter": 0.72, "slope_cm-1_per_GPa": 2.4, "kinetic_energy_and_motion": "Si 56%, N 44%"}, {"frequency_cm-1": 567, "symmetry": "B2", "allowed_in": "Raman and infrared", "gruneisen_parameter": 0.74, "slope_cm-1_per_GPa": 2.5, "kinetic_energy_and_motion": "N 54%, Si 46%"}, {"frequency_cm-1": 574, "symmetry": "A1", "allowed_in": "Raman and infrared", "gruneisen_parameter": 0.34, "slope_cm-1_per_GPa": 1.2, "kinetic_energy_and_motion": "N 62%, Si 38%"}, {"frequency_cm-1": 591, "symmetry": "A2", "allowed_in": "Raman", "gruneisen_parameter": 0.94, "slope_cm-1_per_GPa": 3.3, "kinetic_energy_and_motion": "Si 80%, N 19%"}, {"frequency_cm-1": 607, "symmetry": "B2", "allowed_in": "Raman and infrared", "gruneisen_parameter": 0.74, "slope_cm-1_per_GPa": 2.7, "kinetic_energy_and_motion": "N 63%, Si 37%"}, {"frequency_cm-1": 642, "symmetry": "A1", "allowed_in": "Raman and infrared", "gruneisen_parameter": 0.91, "slope_cm-1_per_GPa": 3.5, "kinetic_energy_and_motion": "Si 64%, N 36%"}, {"frequency_cm-1": 649, "symmetry": "B1", "allowed_in": "Raman and infrared", "gruneisen_parameter": 0.92, "slope_cm-1_per_GPa": 3.5, "kinetic_energy_and_motion": "Si 95%"}, {"frequency_cm-1": 658, "symmetry": "A1", "allowed_in": "Raman and infrared", "gruneisen_parameter": 0.83, "slope_cm-1_per_GPa": 3.2, "kinetic_energy_and_motion": "Si 85%"}, {"frequency_cm-1": 694, "symmetry": "A1", "allowed_in": "Raman and infrared", "gruneisen_parameter": 0.82, "slope_cm-1_per_GPa": 3.4, "kinetic_energy_and_motion": "Si 81%, N 19%"}, {"frequency_cm-1": 703, "symmetry": "B2", "allowed_in": "Raman and infrared", "gruneisen_parameter": 0.79, "slope_cm-1_per_GPa": 3.3, "kinetic_energy_and_motion": "Si 66%, N 34%"}, {"frequency_cm-1": 719, "symmetry": "A1", "allowed_in": "Raman and infrared", "gruneisen_parameter": 1.01, "slope_cm-1_per_GPa": 4.3, "kinetic_energy_and_motion": "Si 72%, N 28%; stretches Si–N"}, {"frequency_cm-1": 726, "symmetry": "A2", "allowed_in": "Raman", "gruneisen_parameter": 1.06, "slope_cm-1_per_GPa": 4.5, "kinetic_energy_and_motion": "Si 57%, N 43%; stretches Si–N"}, {"frequency_cm-1": 729, "symmetry": "B1", "allowed_in": "Raman and infrared", "gruneisen_parameter": 0.98, "slope_cm-1_per_GPa": 4.2, "kinetic_energy_and_motion": "Si 58%, N 42%; stretches Si–N"}, {"frequency_cm-1": 746, "symmetry": "B2", "allowed_in": "Raman and infrared", "gruneisen_parameter": 0.9, "slope_cm-1_per_GPa": 4.0, "kinetic_energy_and_motion": "Si 68%, N 32%; stretches Si–N"}, {"frequency_cm-1": 755, "symmetry": "A1", "allowed_in": "Raman and infrared", "gruneisen_parameter": 0.89, "slope_cm-1_per_GPa": 4.0, "kinetic_energy_and_motion": "N 56%, Si 44%"}, {"frequency_cm-1": 760, "symmetry": "B2", "allowed_in": "Raman and infrared", "gruneisen_parameter": 0.99, "slope_cm-1_per_GPa": 4.4, "kinetic_energy_and_motion": "Si 55%, N 45%; stretches Si–N"}, {"frequency_cm-1": 766, "symmetry": "B1", "allowed_in": "Raman and infrared", "gruneisen_parameter": 1.59, "slope_cm-1_per_GPa": 7.2, "kinetic_energy_and_motion": "N 80%, Si 20%; stretches Si–N"}, {"frequency_cm-1": 796, "symmetry": "A2", "allowed_in": "Raman", "gruneisen_parameter": 1.26, "slope_cm-1_per_GPa": 6.0, "kinetic_energy_and_motion": "N 74%, Si 26%; stretches Si–N"}, {"frequency_cm-1": 799, "symmetry": "B1", "allowed_in": "Raman and infrared", "gruneisen_parameter": 1.22, "slope_cm-1_per_GPa": 5.8, "kinetic_energy_and_motion": "N 70%, Si 30%; stretches Si–N"}, {"frequency_cm-1": 800, "symmetry": "A1", "allowed_in": "Raman and infrared", "gruneisen_parameter": 1.37, "slope_cm-1_per_GPa": 6.5, "kinetic_energy_and_motion": "N 75%, Si 25%; stretches Si–N"}, {"frequency_cm-1": 802, "symmetry": "A2", "allowed_in": "Raman", "gruneisen_parameter": 1.5, "slope_cm-1_per_GPa": 7.1, "kinetic_energy_and_motion": "N 79%, Si 21%; stretches Si–N"}, {"frequency_cm-1": 820, "symmetry": "B1", "allowed_in": "Raman and infrared", "gruneisen_parameter": 1.69, "slope_cm-1_per_GPa": 8.2, "kinetic_energy_and_motion": "N 80%, Si 20%; stretches Si–N"}, {"frequency_cm-1": 825, "symmetry": "A2", "allowed_in": "Raman", "gruneisen_parameter": 1.64, "slope_cm-1_per_GPa": 8.0, "kinetic_energy_and_motion": "N 76%, Si 24%; stretches Si–N"}, {"frequency_cm-1": 857, "symmetry": "A1", "allowed_in": "Raman and infrared", "gruneisen_parameter": 1.38, "slope_cm-1_per_GPa": 7.0, "kinetic_energy_and_motion": "N 82%, Si 18%; stretches Si–N"}, {"frequency_cm-1": 885, "symmetry": "A2", "allowed_in": "Raman", "gruneisen_parameter": 1.11, "slope_cm-1_per_GPa": 5.8, "kinetic_energy_and_motion": "N 87%; stretches Si–N"}, {"frequency_cm-1": 888, "symmetry": "B2", "allowed_in": "Raman and infrared", "gruneisen_parameter": 1.19, "slope_cm-1_per_GPa": 6.2, "kinetic_energy_and_motion": "N 85%; stretches Si–N"}, {"frequency_cm-1": 889, "symmetry": "B1", "allowed_in": "Raman and infrared", "gruneisen_parameter": 1.16, "slope_cm-1_per_GPa": 6.1, "kinetic_energy_and_motion": "N 91%; stretches Si–N"}, {"frequency_cm-1": 900, "symmetry": "B2", "allowed_in": "Raman and infrared", "gruneisen_parameter": 1.37, "slope_cm-1_per_GPa": 7.3, "kinetic_energy_and_motion": "N 76%, Si 24%; stretches Si–N"}, {"frequency_cm-1": 928, "symmetry": "B2", "allowed_in": "Raman and infrared", "gruneisen_parameter": 1.2, "slope_cm-1_per_GPa": 6.6, "kinetic_energy_and_motion": "N 81%, Si 19%; stretches Si–N"}, {"frequency_cm-1": 932, "symmetry": "A1", "allowed_in": "Raman and infrared", "gruneisen_parameter": 1.26, "slope_cm-1_per_GPa": 7.0, "kinetic_energy_and_motion": "N 84%, Si 16%; stretches Si–N"}, {"frequency_cm-1": 955, "symmetry": "A1", "allowed_in": "Raman and infrared", "gruneisen_parameter": 1.2, "slope_cm-1_per_GPa": 6.8, "kinetic_energy_and_motion": "N 85%; stretches Si–N"}, {"frequency_cm-1": 983, "symmetry": "B2", "allowed_in": "Raman and infrared", "gruneisen_parameter": 1.16, "slope_cm-1_per_GPa": 6.8, "kinetic_energy_and_motion": "N 78%, Si 22%; stretches Si–N"}, {"frequency_cm-1": 1004, "symmetry": "B1", "allowed_in": "Raman and infrared", "gruneisen_parameter": 0.94, "slope_cm-1_per_GPa": 5.6, "kinetic_energy_and_motion": "N 81%, Si 19%; stretches Si–N"}, {"frequency_cm-1": 1005, "symmetry": "A2", "allowed_in": "Raman", "gruneisen_parameter": 0.93, "slope_cm-1_per_GPa": 5.5, "kinetic_energy_and_motion": "N 81%, Si 19%; stretches Si–N"}, {"frequency_cm-1": 1014, "symmetry": "A1", "allowed_in": "Raman and infrared", "gruneisen_parameter": 0.85, "slope_cm-1_per_GPa": 5.1, "kinetic_energy_and_motion": "N 83%, Si 17%; stretches Si–N"}, {"frequency_cm-1": 1058, "symmetry": "B2", "allowed_in": "Raman and infrared", "gruneisen_parameter": 0.82, "slope_cm-1_per_GPa": 5.1, "kinetic_energy_and_motion": "N 80%, Si 20%; stretches Si–N"}, {"frequency_cm-1": 1091, "symmetry": "A1", "allowed_in": "Raman and infrared", "gruneisen_parameter": 1.01, "slope_cm-1_per_GPa": 6.5, "kinetic_energy_and_motion": "N 83%, Si 17%; stretches Si–N"}, {"frequency_cm-1": 1120, "symmetry": "B2", "allowed_in": "Raman and infrared", "gruneisen_parameter": 0.89, "slope_cm-1_per_GPa": 5.9, "kinetic_energy_and_motion": "N 83%, Si 17%; stretches Si–N"}, {"frequency_cm-1": 1137, "symmetry": "B2", "allowed_in": "Raman and infrared", "gruneisen_parameter": 0.93, "slope_cm-1_per_GPa": 6.3, "kinetic_energy_and_motion": "N 82%, Si 18%; stretches Si–N"}, {"frequency_cm-1": 1159, "symmetry": "A1", "allowed_in": "Raman and infrared", "gruneisen_parameter": 0.84, "slope_cm-1_per_GPa": 5.8, "kinetic_energy_and_motion": "N 81%, Si 19%; stretches Si–N"}], "bulk_modulus_GPa": 169, "percent_change_of_axes_for_1_percent_of_volume": {"a": 0.33, "b": 0.38, "c": 0.29}}, "ground_state": {"method": "r²SCAN", "program": "dft", "energy_above_hull_meV_per_atom": 0, "magnetic_order": "none"}, "notes_on_the_results": {"notes": ["A separate calculation of its harmonic spectrum, by frozen waves, found no imaginary mode at its own wavevectors."]}, "run_times": {"this_property": ["r²SCAN relaxation in a fixed cell, 6 runs (30 atoms, 120 k-points): from 28 s (3 steps) to 44 s (5 steps) on 16 vCPUs (AMD EPYC), summing to 3.6 min.", "r²SCAN DFPT Γ-point phonons with their ground state, 3 runs (30 atoms, 36 k-points): 76 to 83 s each on 16 vCPUs (AMD EPYC), summing to 4.0 min.", "Together these used 2.0 vCPU-hours."]}}